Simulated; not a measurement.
{"formula": "Ba2Ta2O7", "space_group": "C2/m", "property": "infrared spectrum", "method": {"name": "r²SCAN, from the harmonic vibrations at Γ and the Born charges", "program": "dft", "known_error": "In our tests of r²SCAN on 200 measured infrared and Raman lines of 41 crystals, half of the frequencies were within 1.6% and nine in ten within 7%, soft ones worst, but no intensity was compared with a measurement."}, "notes": ["By symmetry, the optical modes are 8Ag + 7Bg, seen in Raman spectra alone; and 6Au + 9Bu, seen in infrared spectra alone.", "Only a few kinds of bond are examined in naming a mode's motion, so it may also stretch others.", "The lines are at their harmonic, transverse frequencies. Stability away from Γ wasn't calculated. Intensities are areas, averaged over directions and for a mole of the formula as it's written. A relative one has the largest as 100, and is null where symmetry forbids the line. Brackets give the direction of the field that is absorbed. Only the main shares of the kinetic energy are given.", "The values leave out spin–orbit coupling.", "The remaining notes are on the crystal's structure and ground state.", "In a wide-gap oxide of Ti, V, Nb, Ta, Mo or W, the gap in r²SCAN is typically 0 to 15% below the measured edge of absorption, by our tests."], "caution": "Some of these results are doubtful; see the notes after them.", "structure": {"cell": {"a": 7.961, "b": 10.555, "c": 5.474, "beta": 101.68}, "sites": [["Ba", "4g", 0, 0.304, 0], ["Ta", "4i", 0.2229, 0, 0.4143], ["O", "2c", 0, 0, 0.5], ["O", "4i", 0.3858, 0, 0.7038], ["O", "8j", 0.2396, 0.1428, 0.2298]], "relaxed_in": "r²SCAN", "starting_structure": "a calculated one from the Alexandria database"}, "values": {"infrared_active_lines": 15, "strongest_line_cm-1": 725, "its_intensity_km_per_mol": 2339, "total_intensity_km_per_mol": 7962, "highest_polar_longitudinal_frequency_cm-1": 939, "lines": [{"frequency_cm-1": 55, "symmetry": "Bg", "relative_intensity": null, "raman_active": true, "kinetic_energy": "Ba 68%, Ta 24%"}, {"frequency_cm-1": 80, "symmetry": "Ag", "relative_intensity": null, "raman_active": true, "kinetic_energy": "Ta 46%, Ba 38%, O 16%", "motion": "turns Ta₂O₇ groups"}, {"frequency_cm-1": 80, "symmetry": "Bg", "relative_intensity": null, "raman_active": true, "kinetic_energy": "Ta 41%, Ba 31%, O 29%", "motion": "turns Ta₂O₇ groups"}, {"frequency_cm-1": 89, "symmetry": "Bu (⊥ b)", "relative_intensity": 1, "raman_active": false, "kinetic_energy": "O 80%", "motion": "bends Ta₂O₇ groups"}, {"frequency_cm-1": 96, "symmetry": "Au (∥ b)", "relative_intensity": 3, "raman_active": false, "kinetic_energy": "O 45%, Ba 40%, Ta 16%"}, {"frequency_cm-1": 107, "symmetry": "Bu (⊥ b)", "relative_intensity": 3, "raman_active": false, "kinetic_energy": "Ba 60%, Ta 37%"}, {"frequency_cm-1": 122, "symmetry": "Bg", "relative_intensity": null, "raman_active": true, "kinetic_energy": "Ba 75%, O 25%"}, {"frequency_cm-1": 126, "symmetry": "Bu (⊥ b)", "relative_intensity": 9, "raman_active": false, "kinetic_energy": "Ba 51%, O 30%, Ta 19%"}, {"frequency_cm-1": 132, "symmetry": "Ag", "relative_intensity": null, "raman_active": true, "kinetic_energy": "Ba 59%, Ta 32%"}, {"frequency_cm-1": 139, "symmetry": "Au (∥ b)", "relative_intensity": 0, "raman_active": false, "kinetic_energy": "O 86%", "motion": "bends Ta₂O₇ groups"}, {"frequency_cm-1": 171, "symmetry": "Bg", "relative_intensity": null, "raman_active": true, "kinetic_energy": "O 58%, Ba 24%, Ta 17%", "motion": "turns Ta₂O₇ groups"}, {"frequency_cm-1": 177, "symmetry": "Au (∥ b)", "relative_intensity": 6, "raman_active": false, "kinetic_energy": "O 76%, Ba 16%", "motion": "bends Ta₂O₇ groups"}, {"frequency_cm-1": 188, "symmetry": "Ag", "relative_intensity": null, "raman_active": true, "kinetic_energy": "Ta 61%, O 38%", "motion": "stretches Ta–O symmetrically"}, {"frequency_cm-1": 229, "symmetry": "Ag", "relative_intensity": null, "raman_active": true, "kinetic_energy": "O 76%, Ta 22%", "motion": "bends Ta₂O₇ groups"}, {"frequency_cm-1": 254, "symmetry": "Bu (⊥ b)", "relative_intensity": 10, "raman_active": false, "kinetic_energy": "O 88%", "motion": "bends Ta₂O₇ groups"}, {"frequency_cm-1": 266, "symmetry": "Bg", "relative_intensity": null, "raman_active": true, "kinetic_energy": "O 96%", "motion": "bends Ta₂O₇ groups"}, {"frequency_cm-1": 274, "symmetry": "Bu (⊥ b)", "relative_intensity": 9, "raman_active": false, "kinetic_energy": "O 92%", "motion": "bends Ta₂O₇ groups"}, {"frequency_cm-1": 304, "symmetry": "Au (∥ b)", "relative_intensity": 6, "raman_active": false, "kinetic_energy": "O 91%", "motion": "bends Ta₂O₇ groups"}, {"frequency_cm-1": 311, "symmetry": "Ag", "relative_intensity": null, "raman_active": true, "kinetic_energy": "O 96%", "motion": "bends Ta₂O₇ groups"}, {"frequency_cm-1": 324, "symmetry": "Bu (⊥ b)", "relative_intensity": 12, "raman_active": false, "kinetic_energy": "O 96%", "motion": "bends Ta₂O₇ groups"}, {"frequency_cm-1": 325, "symmetry": "Bg", "relative_intensity": null, "raman_active": true, "kinetic_energy": "O 97%", "motion": "bends Ta₂O₇ groups"}, {"frequency_cm-1": 349, "symmetry": "Ag", "relative_intensity": null, "raman_active": true, "kinetic_energy": "O 79%, Ta 21%", "motion": "bends Ta₂O₇ groups"}, {"frequency_cm-1": 393, "symmetry": "Au (∥ b)", "relative_intensity": 0, "raman_active": false, "kinetic_energy": "O 99%", "motion": "bends Ta₂O₇ groups"}, {"frequency_cm-1": 725, "symmetry": "Au (∥ b)", "relative_intensity": 88, "raman_active": false, "kinetic_energy": "O 88%", "motion": "stretches Ta–O antisymmetrically"}, {"frequency_cm-1": 725, "symmetry": "Bu (⊥ b)", "relative_intensity": 100, "raman_active": false, "kinetic_energy": "O 87%", "motion": "stretches Ta–O antisymmetrically"}, {"frequency_cm-1": 737, "symmetry": "Ag", "relative_intensity": null, "raman_active": true, "kinetic_energy": "O 88%", "motion": "stretches Ta–O antisymmetrically"}, {"frequency_cm-1": 738, "symmetry": "Bu (⊥ b)", "relative_intensity": 84, "raman_active": false, "kinetic_energy": "O 93%", "motion": "stretches Ta–O"}, {"frequency_cm-1": 742, "symmetry": "Bg", "relative_intensity": null, "raman_active": true, "kinetic_energy": "O 87%", "motion": "stretches Ta–O antisymmetrically"}, {"frequency_cm-1": 872, "symmetry": "Ag", "relative_intensity": null, "raman_active": true, "kinetic_energy": "O 98%", "motion": "stretches Ta–O symmetrically"}, {"frequency_cm-1": 924, "symmetry": "Bu (⊥ b)", "relative_intensity": 8, "raman_active": false, "kinetic_energy": "O 100%", "motion": "stretches Ta–O"}]}, "ground_state": {"method": "r²SCAN", "program": "dft", "energy_above_hull_meV_per_atom": 145, "magnetic_order": "none"}, "notes_on_the_results": {"notes": ["The second strongest line, at 725 cm⁻¹, is 88% as strong as the strongest, so a small error could make them change places.", "The Born charges, as means over directions and each element's atoms, are 2.81 for Ba, 4.07 for Ta and −1.97 for O. A line's dipole needn't follow from the mean Born charges, since their principal values run from −5.03 to −0.62 for O.", "The remaining notes are on the crystal's structure and ground state.", "Another structure of this formula, one from the Materials Project in space group Cmcm, lies 132 meV per atom below the crystal."]}, "run_times": {"this_property": ["r²SCAN DFPT Γ-point phonons, permittivity and Born charges with their ground state (11 atoms, 48 k-points, further k-points of its own for the field's response): 33 s on 16 vCPUs (Intel Xeon)."]}}